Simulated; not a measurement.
{"formula": "Sc6Ni7Al16", "space_group": "Fm-3m", "property": "electron–phonon coupling and superconductivity", "method": {"name": "An attempt at harmonic phonons and their coupling to the electrons by linear response in r²SCAN, without spin–orbit coupling, and then at the isotropic Eliashberg equations, with an assumed μ* of 0.13, the conventional value (arXiv:cond-mat/9604124), which we take at the phonons' root mean square energy", "program": "dft", "known_error": "In our tests on 39 superconductors it gave 0.3 to 5.5 times the measured transition temperature, and typically 1.3 times, on 20 its λ was typically 1.5 times the value inferred from experiment, and a few metals that hardly superconduct, or don't, got transitions of up to 12 K."}, "notes": ["The DFT code relaxed the crystal again in r²SCAN, where its volume is the same. Linear response gave its harmonic phonons and their coupling to the electrons, on a mesh that stands for a supercell 12 Å wide. The electrons' smearing of 0.4 eV, with which the phonons were calculated, can hide a weak charge-density wave. For the sums over the Fermi surface, the phonons and their coupling were interpolated onto a much denser mesh."], "caution": "Some of these results are doubtful; see the notes after them.", "structure": {"cell": {"a": 12.036}, "sites": [["Sc", "24e", 0.3034, 0, 0], ["Ni", "4a", 0, 0, 0], ["Ni", "24d", 0, 0.25, 0.25], ["Al", "32f", 0.1191, 0.1191, 0.1191], ["Al", "32f", 0.3328, 0.3328, 0.3328]], "relaxed_in": "r²SCAN", "starting_structure": "a calculated one from the Materials Project"}, "values": {"electron_phonon_coupling_lambda": null, "superconducting_temperature_K": null}, "ground_state": {"method": "r²SCAN", "program": "dft", "energy_above_hull_meV_per_atom": 12, "magnetic_order": "ferromagnetic", "kind_of_order_is_decided_in_this_method": false}, "notes_on_the_results": {"notes": ["No value is given. The ground state has moments, which a run in PBEsol didn't keep, and this calculation is of the crystal without them.", "The run's numbers follow all the same. They may be far off.", "Coupling: λ = 0.55, with 0.76 states per eV per atom at r²SCAN's Fermi level. The density of states is averaged over much less than 0.1 eV, and a mean over that range differs from it. The phonons that couple have a logarithmic mean of 20.2 meV and a root mean square of 24.3 meV, so λ⟨ω²⟩ = 327 meV². That product goes inversely as the mass of the atoms that move, so it weighs light atoms most, and compares the strength of scattering only between crystals of like masses. The highest phonon is 49.1 meV.", "Phonons under 19.1 meV give half of λ. By wavevector, the 47% of the zone that couples most strongly gives half. The three lowest of the 87 branches give 14%. By the atoms that move, Sc gives 0.16, Ni gives 0.20 and Al gives 0.20.", "Transition: the isotropic Eliashberg equations give 2.4 K with an assumed repulsion of μ* = 0.13 at the phonons' root mean square energy, 3.8 K with 0.10 and 1.4 K with 0.16. McMillan's formula gives 2.8 K, and Allen and Dynes's 2.8 K.", "The anisotropic equations, which let the gap vary over the Fermi surface as it can in a clean crystal, and follow the density of states away from the Fermi level, give 2.6 K. At a quarter of that temperature, the middle 90% of the states at the Fermi level have gaps of 0.28 to 0.42 meV, a spread of 35% of their mean.", "The coupling makes the electrons 1 + λ = 1.55 times as heavy, and with that their heat capacity over the temperature is γ = 80.61 mJ/(mol K²) per formula unit. The bands alone give a plasma energy of E = 2.4 eV and a Fermi speed of v = 0.21 × 10⁶ m/s, in the mean over directions. Without defects, the London penetration depth is then ħc√(1 + λ)/E = 103 nm. Mitrović's fit gives a superconducting gap of Δ = 0.374 meV for the isotropic transition, and so a coherence length of ħv/(πΔ(1 + λ)) = 74.6 nm.", "With an eighth of the points on the mesh for the Fermi surface, λ comes out 6% higher, and the transition 0.7 K higher. That is usually mostly the coarser mesh's own error, and no error bar. The full mesh's density of states is within 3% of the converged one. The phonons' own mesh wasn't refined. At q = (0.5, 0.5, 0.5) in the reciprocal axes of the cell that is given, where a distortion would double the primitive cell, the phonons are merely interpolated, so an instability there could be missed.", "The Fermi level lies on a narrow peak, where the density of states is 33% above its mean over about 0.2 eV either way. The smeared phonons don't feel that peak, and scattering would wash it out, so λ may be too high. Spin fluctuations are left out, and if they are strong here they would lower the transition, or remove it.", "The remaining notes are on the crystal's structure and ground state.", "The magnetic order is undecided, since the lowest states are too close to rank with confidence. DFT often gives a metal weak moments that the real one lacks, so this one's may not be real."]}, "run_times": {"this_property": ["r²SCAN single point (29 atoms, 3×3×3 k-mesh): 18 s on 4 vCPUs (Intel Xeon).", "r²SCAN single point (29 atoms, 6×6×6 k-mesh): 12 s on 16 vCPUs (Intel Xeon).", "r²SCAN relaxation (29 atoms, 5×5×5 k-mesh, 3 steps): 17 s on 16 vCPUs (Intel Xeon).", "r²SCAN DFPT electron–phonon coupling with its ground state, Boltzmann resistivity and Eliashberg equations (29 atoms, 108 k-points, 4-point q-mesh, 2,048-point fine k- and q-mesh): 7.4 h on 60 vCPUs (Intel Xeon).", "Together these used 446 vCPU-hours."]}}